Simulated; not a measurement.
{"formula": "Ag2Ni(BO3)2", "space_group": "C2/m", "property": "Bader charges", "method": {"name": "r²SCAN+U (U = 2.4 eV on Ni), with Bader's analysis of the density", "program": "our DFT code", "known_error": "In our tests on over 100 crystals, our DFT code's and VASP's mean charges of an element differed by 0.01 e in the median, and by about 0.3 e at most, in perchlorates, where our DFT code's match a calculation with all the electrons."}, "notes": ["A Bader charge is not an oxidation state: in a salt it's usually smaller, and in an alloy it also counts how the atoms share the space.", "Our own script averages the atoms' charges, and gives any maximum of the density on a bond between two like atoms of a non-metal or metalloid to those atoms.", "The remaining notes are on the crystal's structure and ground state.", "In our tests on oxides of divalent Mn or Ni, the gap in r²SCAN with a U was mostly too narrow, by up to 1.8 eV.", "r²SCAN+U can choose the wrong magnetic order, or give one to a crystal that really has none."], "values": {"mean_charges_e": {"Ag": 0.88, "Ni": 1.46, "B": 2.41, "O": -1.34}, "mean_basin_volumes_Å3": {"Ag": 16.1, "Ni": 8.3, "B": 1.5, "O": 12.3}}, "structure": {"cell": {"a": 8.589, "b": 5.08, "c": 6.161, "beta": 119.29}, "sites": [["Ag", "4i", 0.2089, 0, 0.6752], ["Ni", "2a", 0, 0, 0], ["B", "4i", 0.4414, 0, 0.2281], ["O", "4i", 0.2686, 0, 0.1645], ["O", "8j", 0.0348, 0.2693, 0.2668]], "relaxed_in": "r²SCAN+U (U = 2.4 eV on Ni)", "starting_structure": "a calculated one from the Open Quantum Materials Database"}, "ground_state": {"method": "r²SCAN+U", "program": "our DFT code", "energy_above_hull_meV_per_atom": 143, "magnetic_order": "antiferromagnetic"}, "run_times": {"this_property": ["Our DFT code, r²SCAN+U single point with Bader charges (22 atoms, 180 k-points, spin-polarised): 42 s on 16 vCPUs (AMD EPYC)."]}}